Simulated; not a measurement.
{"formula": "Ba8Ag2Si", "space_group": "Cm", "property": "electric field gradients and quadrupole couplings", "method": {"name": "r²SCAN", "program": "dft", "known_error": "In our tests on 74 crystals, none a known magnet or with a U, 83 quadrupole couplings lay typically 10% from the measured ones, but small ones can be far off, and in four salts with nearly degenerate d orbitals Fe's Mössbauer splittings were mostly 1.6 to 3 times too large."}, "notes": ["The gradients are for atoms at rest. Vzz is the tensor's principal value of largest size. A coupling is the size of eQVzz/h, for the isotope's tabulated quadrupole moment Q (Stone, IAEA, INDC(NDS)-0833, 2021). A site's number counts its element's sites in the structure's order.", "The gradients are those of the magnetic state, whose order, uneven filling of the orbitals or slight distortion can give a site a gradient or an asymmetry that the structure's symmetry forbids. Where it makes a site's atoms differ, the largest is given. An NQR line leaves out the hyperfine field of that order, which would split it.", "The remaining notes are on the crystal's structure and ground state.", "r²SCAN can give a metal moments that are too large, or that the real one lacks, and can choose the wrong order."], "caution": "Some of these results are doubtful; see the notes after them.", "structure": {"cell": {"a": 9.98, "b": 14.684, "c": 7.83, "beta": 110.35}, "sites": [["Ba", "2a", 0, 0, 0], ["Ba", "2a", 0.3107, 0, 0.6173], ["Ba", "4b", 0.1449, 0.3093, 0.791], ["Ba", "4b", 0.3627, 0.3696, 0.3928], ["Ba", "4b", 0.4445, 0.1336, 0.1685], ["Ag", "4b", 0.1631, 0.1803, 0.3122], ["Si", "2a", 0.6605, 0, 0.0357]], "relaxed_in": "r²SCAN", "starting_structure": "a calculated one from the Alexandria database"}, "values": {"sites": {"Ba1": {"Vzz_1e21_V_per_m2": -3.63, "asymmetry": 0.04, "Vzz_axis": "towards a neighbouring Si", "isotope": "137Ba", "quadrupole_coupling_size_MHz": 20.7, "highest_NQR_line_MHz": 10.4}, "Ba2": {"Vzz_1e21_V_per_m2": -6.86, "asymmetry": 0.63, "Vzz_axis": "at 49° to its shortest bond (to Ag)", "isotope": "137Ba", "quadrupole_coupling_size_MHz": 39.1, "highest_NQR_line_MHz": 20.8}, "Ba3": {"Vzz_1e21_V_per_m2": -10.2, "asymmetry": 0.52, "Vzz_axis": "towards a neighbouring Si", "isotope": "137Ba", "quadrupole_coupling_size_MHz": 58.3, "highest_NQR_line_MHz": 30.4}, "Ba4": {"Vzz_1e21_V_per_m2": -6.5, "asymmetry": 0.73, "Vzz_axis": "towards a neighbouring Si", "isotope": "137Ba", "quadrupole_coupling_size_MHz": 37.1, "highest_NQR_line_MHz": 20.1}, "Ba5": {"Vzz_1e21_V_per_m2": -9.53, "asymmetry": 0.34, "Vzz_axis": "towards a neighbouring Ag", "isotope": "137Ba", "quadrupole_coupling_size_MHz": 54.4, "highest_NQR_line_MHz": 27.7}, "Ag": {"Vzz_1e21_V_per_m2": -7.42, "asymmetry": 0.65}, "Si": {"Vzz_1e21_V_per_m2": 0.94, "asymmetry": 0.52}}}, "ground_state": {"method": "r²SCAN", "program": "dft", "energy_above_hull_meV_per_atom": 77, "magnetic_order": "ferromagnetic", "kind_of_order_is_decided_in_this_method": false}, "notes_on_the_results": {"notes": ["At Ag and Si, a coarser mesh of k-points may change the gradient by up to a quarter, or by 0.04 × 10²¹ V/m² where it is small.", "The remaining notes are on the crystal's structure and ground state.", "The magnetic order is undecided, since a rougher run with opposed spins, which are slight within the atomic spheres, ended near or below parallel spins and wasn't followed up."]}, "run_times": {"this_property": ["r²SCAN single point with electric field gradients, with its SCF unconverged, 2 runs (11 atoms, 392 k-points, spin-polarised): 10 to 21 min each on 16 vCPUs (AMD EPYC).", "r²SCAN single point with electric field gradients (11 atoms, 392 k-points, spin-polarised): 27 min on 32 vCPUs (Intel Xeon).", "r²SCAN single point with electric field gradients (11 atoms, 200 k-points, spin-polarised): 20 min on 16 vCPUs (AMD EPYC).", "Together these used 28 vCPU-hours."]}}